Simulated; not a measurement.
{"formula": "Ba4ZnIn", "space_group": "P4/mmm", "property": "phonon-limited electrical resistivity", "method": {"name": "An attempt at harmonic phonons and their coupling to each spin's electrons by linear response in PBEsol, without spin–orbit coupling", "program": "dft", "known_error": "It leaves out magnons and disorder of the spins, and in our tests it gave 0.24 to 0.79 times the measured resistivities of seven magnets that are ordered at 300 K, and Fe's current a polarisation of 21%, against 77% measured in a film (arXiv:2412.20531)."}, "notes": ["It's in PBEsol since we don't run r²SCAN's linear response on magnets."], "caution": "The crystal's structure or ground state is in some doubt; see the notes after the results.", "structure": {"cell": {"a": 4.175, "c": 15.445}, "sites": [["Ba", "2g", 0, 0, 0.3675], ["Ba", "2h", 0.5, 0.5, 0.122], ["Zn", "1a", 0, 0, 0], ["In", "1d", 0.5, 0.5, 0.5]], "relaxed_in": "r²SCAN+rVV10", "starting_structure": "a calculated one from the Alexandria database"}, "values": {"resistivity_300K_microohm_cm": null}, "ground_state": {"method": "r²SCAN+rVV10", "program": "dft", "energy_above_hull_meV_per_atom": 25, "magnetic_order": "ferromagnetic", "kind_of_order_is_decided_in_this_method": false}, "notes_on_the_results": {"notes": ["No value is given. PBEsol loses its moments, so the response would be of another state than the ground state's. Either state may be the real one.", "The remaining notes are on the crystal's structure and ground state.", "The magnetic order is undecided, since the lowest states are too close to rank with confidence. DFT often gives a metal weak moments that the real one lacks, so this one's may not be real."]}, "run_times": {"this_property": ["PBEsol single point (6 atoms, 32 k-points, spin-polarised): 10 s on 4 vCPUs (Intel Xeon).", "PBEsol relaxation, 2 runs (6 atoms, 5 steps): 26 s (243 k-points) and 36 s (392 k-points) on 4 vCPUs (Intel Xeon).", "PBEsol relaxation (6 atoms, 392 k-points, spin-polarised, 2 steps): 12 s on 16 vCPUs (Intel Xeon).", "Together these used 8.0 vCPU-minutes."]}}